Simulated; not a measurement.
{"formula": "TiRuP", "space_group": "Pnma", "property": "Mössbauer parameters", "of": {"nucleus": "99Ru"}, "method": {"name": "r²SCAN", "program": "dft", "known_error": "In our tests its isomer shifts missed 11 measured ones by 0.06 mm/s on average, of a range of 1.9."}, "notes": ["The parameters are for atoms at rest. Velocities are for the γ ray of 89.4 keV. The coupling is eQVzz, for the excited level's tabulated quadrupole moment Q of +231 mb (Stone, IAEA, INDC(NDS)-0833, 2021).", "The isomer shift is against Ru metal, from the density at the nucleus by a straight line that is fitted to the measured shifts of 11 sites. Four of those are complex ions, which we calculated in salts of our own choice. We haven't compared this nucleus's calculated couplings with measured ones."], "structure": {"cell": {"a": 6.168, "b": 3.755, "c": 7.092}, "sites": [["Ti", "4c", 0.0255, 0.25, 0.1783], ["Ru", "4c", 0.1547, 0.25, 0.5599], ["P", "4c", 0.2701, 0.25, 0.8747]], "relaxed_in": "r²SCAN", "starting_structure": "a calculated one from the Alexandria database"}, "values": {"sites": {"Ru": {"isomer_shift_mm_per_s": -0.3, "quadrupole_coupling_mm_per_s": 0.26, "Vzz_1e21_V_per_m2": 3.3, "asymmetry": 0.11, "Vzz_axis": "towards a neighbouring P"}}}, "ground_state": {"method": "r²SCAN", "program": "dft", "energy_above_hull_meV_per_atom": 0, "magnetic_order": "none"}, "notes_on_the_results": {"notes": ["By Löwdin's projections, Ru's d orbitals hold 7.51 electrons, and dxy + dx²−y² − (dxz + dyz)/2 − dz² is +0.07, with z along the axis of Vzz. These counts move charge from anions to cations, so they compare only between sites with like neighbours, and to about 0.03 electron. A positive imbalance makes Vzz more positive, but uneven p orbitals, which aren't counted, often outweigh it."]}, "run_times": {"this_property": ["r²SCAN single point with electric field gradients (12 atoms, 1,120 k-points): 17 s on 16 vCPUs (AMD EPYC).", "r²SCAN single point with electric field gradients (12 atoms, 540 k-points): 31 s on 4 vCPUs (AMD EPYC).", "r²SCAN single point (12 atoms, 540 k-points): 34 s on 4 vCPUs (AMD EPYC).", "Together these used 8.9 vCPU-minutes."]}}